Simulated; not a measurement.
{"material": "amorphous Ge₀.₆Al₀.₄O₁.₁N₀.₄₇ on Si", "family": "amorphous insulators on silicon, germanium and other cubic channels", "design": {"channel": "Si", "host": "Ge", "guest": "Al", "share": 0.4, "nitrogen": 0.3}, "what": "one cell of amorphous Ge₀.₆Al₀.₄O₁.₁N₀.₄₇", "formula": "Al19Ge29N23O52", "method": "Quenched from the melt with the learned potential PET-MAD, which also gave the vibrations, and relaxed with its cell in r²SCAN (our DFT code). The gap with vibrations is from one snapshot, so its difference from the gap at rest is noisy. A gap is at Γ. It passes over one filled level for every 20 anions, and up to as many empty ones that are spread over fewer than ten atoms. The optical permittivity is from r²SCAN in VASP.", "check_against_measurements": {"summary": "This method failed its check, against internal photoemission from one group on 12 channels and photoemission from seven groups on silicon. Between channels, a change in the insulator's conduction edge over the channel's valence edge was 0.68 eV off (root mean square), where 0.5 was allowed and predicting no change gives 0.70. A change of insulator was 0.69 eV off for electrons, against 0.64, and 0.87 for holes, against 0.92. Without silica, both were about twice as far off as predicting no change. Against internal photoemission, the conduction edges of insulators other than silica lay 0.5 eV too low on silicon, on average, and 0.5 eV too high on germanium. Barriers for holes were 0.7 eV too high on average, and Al₂O₃'s and HfO₂'s on silicon 0.9 to 2.3 eV too high. Nine of the alloy channels weren't compared, SiGe among them. The channel's gap, which the barrier for electrons subtracts, is unchecked, as are the density, the permittivity and the bonds.", "properties": {}}, "caveats": ["By our own rule, a cell is partly crystallised if its cations' strongest Bragg peak is over half a perfect crystal's. Glassy ones have 0.15 to 0.4 of it, and some lie between.", "The hybrid's gaps of these glasses can miss those of real films by about 2 eV either way. Silica's is 9.9 eV against a measured 8.9 (Afanas'ev and Stesmans, 2000)."], "quench_ps": 14.1, "partly_crystallised": false, "density_g_cm3": 3.345, "optical_permittivity_zz": 2.925, "gap_ev": {"r2scan": 2.532, "hse06": 3.535, "dielectric_dependent_pbe0": 5.12, "dielectric_dependent_pbe0_with_vibrations": 4.87}, "cations": {"Al": {"anions_around": 4.316, "median_bond_angstrom": 1.801}, "Ge": {"anions_around": 3.966, "median_bond_angstrom": 1.815}}, "largest_force_left_ev_angstrom": 0.039, "structure_from_learned_potential": {"lattice_angstrom": [[12.336, 0.0, 0.0], [0.0, 12.336, 0.0], [0.0, 0.0, 12.336]], "sites_fractional": [["O", 0.4735, 0.0929, 0.2758], ["Ge", 0.939, 0.3926, 0.5972], ["O", 0.9386, 0.4432, 0.458], ["Ge", 0.4534, 0.3815, 0.4788], ["Ge", 0.4742, 0.9857, 0.4596], ["Ge", 0.2297, 0.2661, 0.4875], ["Al", 0.6046, 0.3151, 0.8178], ["O", 0.8839, 0.656, 0.5097], ["N", 0.0995, 0.2845, 0.8307], ["O", 0.2082, 0.7024, 0.7418], ["Ge", 0.5944, 0.58, 0.5572], ["Ge", 0.8255, 0.3448, 0.9188], ["Ge", 0.22, 0.006, 0.4954], ["Ge", 0.1172, 0.6159, 0.2488], ["O", 0.0137, 0.3628, 0.2484], ["O", 0.4604, 0.9181, 0.5827], ["Al", 0.2185, 0.4996, 0.0642], ["O", 0.0326, 0.0857, 0.7096], ["Al", 0.9301, 0.8219, 0.8003], ["O", 0.4486, 0.7824, 0.9833], ["O", 0.3626, 0.9924, 0.0048], ["Ge", 0.1046, 0.894, 0.9612], ["Al", 0.614, 0.1846, 0.3861], ["O", 0.5808, 0.0805, 0.4795], ["Al", 0.8097, 0.5162, 0.4579], ["Ge", 0.4779, 0.9433, 0.2393], ["Al", 0.9845, 0.2135, 0.7658], ["Ge", 0.9642, 0.5522, 0.8082], ["O", 0.8972, 0.3747, 0.0427], ["N", 0.6932, 0.8421, 0.5632], ["O", 0.1249, 0.3587, 0.4797], ["O", 0.525, 0.8184, 0.7359], ["Al", 0.1812, 0.6573, 0.8719], ["O", 0.9489, 0.835, 0.3769], ["O", 0.4597, 0.2979, 0.8046], ["N", 0.3564, 0.3078, 0.5692], ["O", 0.4986, 0.5662, 0.0373], ["Al", 0.4019, 0.6519, 0.9695], ["O", 0.2042, 0.9271, 0.6202], ["N", 0.337, 0.4777, 0.1697], ["N", 0.2969, 0.2784, 0.3523], ["O", 0.0405, 0.8527, 0.7116], ["Ge", 0.9943, 0.7167, 0.4388], ["Ge", 0.5531, 0.8069, 0.5963], ["Ge", 0.021, 0.9633, 0.3677], ["Ge", 0.6489, 0.3657, 0.2899], ["N", 0.2436, 0.11, 0.1967], ["Ge", 0.0117, 0.329, 0.1137], ["O", 0.3249, 0.7445, 0.3934], ["O", 0.4669, 0.6353, 0.8431], ["N", 0.1626, 0.1414, 0.5278], ["O", 0.6579, 0.6849, 0.9113], ["O", 0.6898, 0.3041, 0.9311], ["O", 0.6224, 0.0253, 0.6963], ["Ge", 0.5841, 0.5666, 0.8931], ["O", 0.8099, 0.88, 0.7604], ["Ge", 0.086, 0.086, 0.166], ["Al", 0.3043, 0.054, 0.8858], ["Ge", 0.3342, 0.1368, 0.3081], ["O", 0.6793, 0.2307, 0.2682], ["N", 0.0223, 0.4718, 0.6882], ["O", 0.2781, 0.5887, 0.9673], ["N", 0.7926, 0.4409, 0.6053], ["O", 0.1797, 0.9801, 0.8551], ["O", 0.2707, 0.425, 0.7579], ["Al", 0.5106, 0.9666, 0.7637], ["O", 0.5594, 0.9402, 0.1275], ["O", 0.105, 0.7203, 0.5225], ["N", 0.3433, 0.8915, 0.2101], ["N", 0.0934, 0.5341, 0.8783], ["O", 0.6943, 0.2358, 0.4976], ["O", 0.3953, 0.0407, 0.7834], ["Ge", 0.7457, 0.9442, 0.6571], ["O", 0.7959, 0.0643, 0.6048], ["N", 0.9538, 0.2516, 0.6215], ["N", 0.991, 0.0637, 0.2691], ["Ge", 0.3686, 0.3387, 0.7118], ["Al", 0.4859, 0.917, 0.0118], ["O", 0.5789, 0.44, 0.1943], ["O", 0.4991, 0.6498, 0.2645], ["Al", 0.6715, 0.1344, 0.6055], ["O", 0.1596, 0.7454, 0.2429], ["O", 0.9794, 0.0159, 0.4988], ["N", 0.0499, 0.1929, 0.0654], ["O", 0.5284, 0.3064, 0.379], ["O", 0.6992, 0.6144, 0.4579], ["Al", 0.7601, 0.7099, 0.5578], ["Al", 0.146, 0.7776, 0.6435], ["O", 0.1742, 0.4966, 0.3262], ["Ge", 0.4754, 0.5358, 0.1789], ["Al", 0.6786, 0.3462, 0.583], ["Al", 0.0525, 0.4211, 0.3722], ["Al", 0.5525, 0.7741, 0.8694], ["N", 0.8385, 0.4807, 0.8454], ["N", 0.5181, 0.8768, 0.3647], ["N", 0.5019, 0.6896, 0.521], ["Ge", 0.2988, 0.4222, 0.3005], ["Al", 0.1149, 0.9725, 0.7275], ["O", 0.8779, 0.2337, 0.8511], ["N", 0.3479, 0.0597, 0.441], ["Ge", 0.2747, 0.9849, 0.1234], ["N", 0.136, 0.9681, 0.0816], ["N", 0.6164, 0.4628, 0.7999], ["O", 0.9732, 0.8899, 0.9171], ["O", 0.9207, 0.6822, 0.7832], ["O", 0.5625, 0.923, 0.894], ["Al", 0.2479, 0.8295, 0.3125], ["Ge", 0.1264, 0.4214, 0.7853], ["O", 0.27, 0.1791, 0.9406], ["O", 0.1647, 0.769, 0.9568], ["O", 0.0053, 0.6096, 0.3386], ["Ge", 0.4624, 0.7318, 0.3804], ["O", 0.389, 0.4794, 0.3978], ["O", 0.1536, 0.3698, 0.0461], ["Ge", 0.1495, 0.244, 0.963], ["Ge", 0.742, 0.5144, 0.7354], ["Ge", 0.0169, 0.1339, 0.5648], ["O", 0.744, 0.4342, 0.3615], ["N", 0.5588, 0.4383, 0.5615], ["O", 0.6497, 0.2554, 0.6933], ["O", 0.1057, 0.5595, 0.124], ["N", 0.685, 0.6334, 0.6669], ["N", 0.1638, 0.9276, 0.3876]]}, "structure_after_r2scan": {"lattice_angstrom": [[12.576, -0.104, -0.206], [-0.104, 12.218, -0.104], [-0.206, -0.104, 12.195]], "sites_fractional": [["O", 0.4718, 0.0948, 0.2921], ["Ge", 0.9351, 0.3909, 0.5924], ["O", 0.933, 0.4443, 0.4544], ["Ge", 0.4488, 0.3811, 0.4809], ["Ge", 0.4646, 0.9839, 0.4729], ["Ge", 0.2216, 0.2754, 0.4891], ["Al", 0.609, 0.3167, 0.8168], ["O", 0.8779, 0.6579, 0.4978], ["N", 0.0982, 0.2808, 0.8275], ["O", 0.2114, 0.7009, 0.7368], ["Ge", 0.5948, 0.5785, 0.5589], ["Ge", 0.8307, 0.3438, 0.9157], ["Ge", 0.2158, 0.0109, 0.4968], ["Ge", 0.1209, 0.6144, 0.2459], ["O", 0.0224, 0.3658, 0.2469], ["O", 0.46, 0.9149, 0.5963], ["Al", 0.2206, 0.5024, 0.0576], ["O", 0.0302, 0.0834, 0.7038], ["Al", 0.9344, 0.8194, 0.7952], ["O", 0.4541, 0.7847, 0.986], ["O", 0.3635, 0.9939, 0.0089], ["Ge", 0.1099, 0.8929, 0.9582], ["Al", 0.5937, 0.1751, 0.3811], ["O", 0.5709, 0.0795, 0.489], ["Al", 0.8038, 0.5136, 0.4555], ["Ge", 0.4743, 0.9412, 0.2496], ["Al", 0.9813, 0.2113, 0.7604], ["Ge", 0.969, 0.5499, 0.8085], ["O", 0.9073, 0.3748, 0.0394], ["N", 0.69, 0.8421, 0.5622], ["O", 0.1202, 0.3684, 0.4807], ["O", 0.5388, 0.8189, 0.7432], ["Al", 0.1877, 0.6576, 0.8678], ["O", 0.9505, 0.8283, 0.3616], ["O", 0.4655, 0.3036, 0.8065], ["N", 0.3506, 0.3153, 0.5722], ["O", 0.4999, 0.5663, 0.0394], ["Al", 0.4086, 0.6515, 0.9671], ["O", 0.201, 0.9298, 0.6201], ["N", 0.334, 0.4791, 0.1684], ["N", 0.2914, 0.2828, 0.3566], ["O", 0.0434, 0.8488, 0.7091], ["Ge", 0.9908, 0.7127, 0.4311], ["Ge", 0.5556, 0.8054, 0.6013], ["Ge", 0.0214, 0.9592, 0.3586], ["Ge", 0.6372, 0.3581, 0.2911], ["N", 0.2475, 0.1114, 0.1993], ["Ge", 0.0207, 0.3299, 0.1107], ["O", 0.3198, 0.7408, 0.3949], ["O", 0.4742, 0.6352, 0.843], ["N", 0.1573, 0.1464, 0.5256], ["O", 0.6616, 0.6895, 0.9226], ["O", 0.6974, 0.304, 0.9299], ["O", 0.6278, 0.0255, 0.7019], ["Ge", 0.59, 0.5691, 0.8951], ["O", 0.8189, 0.8821, 0.7555], ["Ge", 0.09, 0.0852, 0.1636], ["Al", 0.3085, 0.0546, 0.8861], ["Ge", 0.3327, 0.1405, 0.3172], ["O", 0.6589, 0.2222, 0.2641], ["N", 0.0211, 0.4688, 0.6877], ["O", 0.2842, 0.5916, 0.9643], ["N", 0.7923, 0.44, 0.6029], ["O", 0.1823, 0.9819, 0.8535], ["O", 0.2701, 0.4204, 0.7694], ["Al", 0.5163, 0.9686, 0.7678], ["O", 0.5546, 0.9456, 0.14], ["O", 0.1, 0.718, 0.5182], ["N", 0.341, 0.8911, 0.2154], ["N", 0.0992, 0.5347, 0.8781], ["O", 0.6853, 0.2328, 0.4912], ["O", 0.4019, 0.0394, 0.7894], ["Ge", 0.746, 0.9466, 0.6571], ["O", 0.7918, 0.0663, 0.6005], ["N", 0.9516, 0.2489, 0.6144], ["N", 0.9929, 0.0598, 0.2598], ["Ge", 0.3689, 0.3427, 0.7171], ["Al", 0.4863, 0.9227, 0.0174], ["O", 0.5699, 0.4368, 0.1966], ["O", 0.4938, 0.6518, 0.2667], ["Al", 0.6687, 0.1338, 0.6028], ["O", 0.1523, 0.7485, 0.243], ["O", 0.978, 0.0106, 0.4905], ["N", 0.0568, 0.1917, 0.063], ["O", 0.5171, 0.3031, 0.3796], ["O", 0.6936, 0.6102, 0.4566], ["Al", 0.7584, 0.7108, 0.5528], ["Al", 0.147, 0.7772, 0.6402], ["O", 0.1789, 0.5022, 0.3281], ["Ge", 0.4715, 0.5345, 0.1793], ["Al", 0.677, 0.3447, 0.5783], ["Al", 0.0496, 0.4366, 0.3726], ["Al", 0.5596, 0.7793, 0.8795], ["N", 0.8451, 0.48, 0.8448], ["N", 0.5089, 0.8751, 0.377], ["N", 0.5004, 0.6861, 0.5258], ["Ge", 0.2972, 0.4257, 0.3001], ["Al", 0.1131, 0.9733, 0.7255], ["O", 0.8782, 0.2317, 0.8448], ["N", 0.3441, 0.0622, 0.4511], ["Ge", 0.2772, 0.9853, 0.1257], ["N", 0.141, 0.9673, 0.081], ["N", 0.6238, 0.466, 0.8006], ["O", 0.9795, 0.8868, 0.9153], ["O", 0.9222, 0.6784, 0.7787], ["O", 0.5655, 0.93, 0.9041], ["Al", 0.2454, 0.8298, 0.3148], ["Ge", 0.1264, 0.4185, 0.7839], ["O", 0.2728, 0.1815, 0.9386], ["O", 0.1735, 0.7707, 0.9537], ["O", 0.0104, 0.5981, 0.3349], ["Ge", 0.455, 0.7277, 0.3859], ["O", 0.3905, 0.483, 0.3995], ["O", 0.1573, 0.3698, 0.0424], ["Ge", 0.1524, 0.241, 0.9604], ["Ge", 0.7475, 0.5169, 0.7359], ["Ge", 0.014, 0.1323, 0.5577], ["O", 0.7381, 0.4268, 0.359], ["N", 0.5593, 0.4361, 0.5624], ["O", 0.6499, 0.2562, 0.691], ["O", 0.1103, 0.5596, 0.1176], ["N", 0.6916, 0.6353, 0.6668], ["N", 0.162, 0.9286, 0.3862]]}, "run_times": ["r²SCAN and HSE06 on the channel's crystal in our DFT code (8 atoms): 26 s on 16 vCPUs (Intel Xeon).", "melt, quench and vibrations of the glass with PET-MAD, 6 runs (123 atoms): 1,290 to 2,899 s each on 4 vCPUs (AMD EPYC, Intel Xeon).", "r²SCAN relaxation of the glass in our DFT code, 6 runs (123 atoms): 88 to 394 s each on 16 vCPUs (AMD EPYC, Intel Xeon).", "levels of the glass in our DFT code, once with HSE06 and twice with dielectric-dependent PBE0, 6 runs (123 atoms): 463 to 954 s each on 16 vCPUs (AMD EPYC, Intel Xeon).", "melt and quench of the insulator on the channel with PET-MAD, 10 runs (243 atoms): 631 to 1,514 s each on 16 vCPUs (AMD EPYC, Intel Xeon).", "r²SCAN relaxation of the stack in our DFT code, 10 runs (243 atoms): 106 to 282 s each on 16 vCPUs (AMD EPYC)."]}